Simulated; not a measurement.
{"material": "amorphous SiO₂/largely crystalline HfO₂ with an oxide layer of 50% Al and 50% Po", "family": "dipole layers between amorphous silica and largely crystalline hafnia", "design": {"dopant": "Al", "codopant": "Po", "share": 50}, "added_cations_1e14_per_cm2": {"Al": 3.63, "Po": 3.63}, "method": "Learned potentials made this structure. NEP89 quenched the two films, and PET-MAD relaxed them, and then, with every mass set to 25 u, melted the middle of the stack at 5000 K, held it at 3200 K for 4.5 ps, cooled it to 1400 K in 9 ps and then to 100 K, and relaxed it. r²SCAN at 500 eV (PAW, Γ point, dipole correction) then relaxed it for up to 12 steps, towards 0.12 eV/Å. Atoms tagged 0 stayed where the potentials put them, and those tagged 2 moved as one body. The undoped stacks' and crystalline oxides' values were calculated beforehand in the DFT code, with the same PAW files. A threshold shift is the vacuum step of a blank, which is the same stack with a layer of HfO₂, less this stack's.", "check_against_measurements": "This method missed its check: for six elements, differences between mean shifts were 0.32 V off, where 0.25 was allowed and predicting no change gives 0.44. That supports a large change's direction, and not its size. The other quantities are unchecked. Measured with Al alone, in other stacks: +40 mV for each 10¹⁴/cm² (Suarez-Segovia et al., IEEE Electron Device Letters), and +0.12 V for 0.56 nm of its oxide (Zheng et al., IEEE Transactions on Electron Devices, 2022). No measured shift was compared for Po.", "limits": "There is no silicon channel, gate metal or fixed charge, and the layer was put at the interface by hand. The potentials have no explicit long-range electrostatics. PET-MAD's energies favour large dipoles more than r²SCAN's do, so it probably exaggerates differences between layers. The slab's free faces can set its gap. The melt's height is fixed by an assumed volume for each oxide, which the added thickness mostly repeats.", "note": "This is one small glass. Its step scatters from glass to glass by 0.6 to 1.2 V, depending on the layer, so only the mean of many is a prediction. A state's shares are as the DFT code divides it among the atoms, and another division would give other shares.", "zero_of_the_shifts": "The blank only adds HfO₂ to HfO₂, which should shift nothing, yet its vacuum step lies 0.26 ± 0.05 V from that of the stack with no layer, for an unknown cause. So the zero of these shifts is unsure by about that much, and those from the blank were mostly more negative than the measured ones.", "threshold_shift_of_all_cells_V": {"mean": -0.625, "standard_error": 0.078, "cells": 123, "mean_from_the_stack_with_no_layer": -0.358}, "r2SCAN": {"vacuum_step_hafnia_less_silica_eV": -0.405, "slab_gap_eV": 2.804, "highest_filled_state_shares": {"O": 0.95, "Si": 0.0, "Hf": 0.05, "Po": 0.0, "Al": 0.0}, "lowest_empty_state_shares": {"O": 0.48, "Si": 0.03, "Hf": 0.04, "Po": 0.45, "Al": 0.0}, "threshold_shift_V": -1.188, "largest_force_left_eV_per_angstrom": 0.09, "dopants": {"Al": {"effective_coordination_number": 4.36, "oxygen_bond_angstrom": 1.806, "share_of_its_oxygens_on_Si": 0.06, "share_of_its_oxygens_on_Hf": 0.71}, "Po": {"effective_coordination_number": 3.62, "oxygen_bond_angstrom": 2.08, "share_of_its_oxygens_on_Si": 0.2, "share_of_its_oxygens_on_Hf": 0.53}}, "Si_O_Si_bridges": 46, "oxygens_on_one_Si": 4, "O_O_bonds": 0}, "structure_from_the_learned_potentials": {"cell_angstrom": [10.5, 10.5, 29.0], "elements": "O O O Si O Si O Si O O O Si Si O Si O Si O O Si O O O Si Si O O O Si Si O Si O Si O Si O Si O Si O O Si O Si O O O O Si O O O O O O O O O O Si O Si O Si O O O O O Si O O O O O Hf O Hf Hf Hf Hf O O O O Hf O O Hf O O Hf O O Hf O O Hf O O O Hf O O O O Hf O Hf Hf O O O Hf O Hf O Hf O Hf O O Hf O O O O O O O O O O Hf Hf O Hf O Hf O O Hf O O O Po O Al Po O Al O Al O O O O Po O O O Po Al O O", "tags": "0001011001011100000101101101110001101010100110110100101011000011010100011111211122112121222222122211211121212212221112121112222121121121221221121111111111111111111111", "positions_angstrom": [[5.747, 2.725, 7.626], [1.735, 3.892, 5.658], [0.318, 4.396, 7.804], [6.167, 3.117, 9.107], [6.294, 5.914, 7.486], [5.238, 4.028, 12.647], [2.086, 3.962, 9.893], [0.259, 4.372, 6.177], [9.318, 0.576, 5.396], [8.281, 5.533, 12.169], [5.131, 6.697, 5.39], [9.783, 8.722, 11.118], [0.902, 4.91, 9.273], [3.233, 1.772, 10.952], [8.843, 1.992, 6.056], [10.344, 5.91, 5.774], [7.461, 5.685, 8.588], [9.013, 8.357, 6.036], [1.593, 8.544, 7.76], [6.742, 9.032, 10.952], [6.5, 4.325, 5.435], [5.707, 8.941, 9.717], [10.0, 10.009, 12.105], [5.953, 2.95, 6.037], [1.647, 7.985, 9.251], [6.61, 7.77, 11.993], [3.918, 0.04, 8.623], [10.226, 5.093, 10.401], [9.896, 5.719, 11.89], [4.281, 8.969, 8.964], [9.634, 3.344, 5.566], [9.035, 6.769, 6.238], [1.346, 0.962, 8.428], [3.402, 3.372, 10.652], [5.866, 2.535, 12.352], [6.416, 5.857, 5.857], [0.441, 8.725, 10.012], [2.049, 9.017, 6.277], [6.646, 1.819, 9.938], [10.226, 0.905, 8.459], [7.235, 6.496, 9.934], [4.352, 7.884, 7.729], [3.193, 3.701, 6.386], [1.548, 6.391, 9.15], [6.982, 6.249, 11.512], [0.735, 9.336, 5.42], [3.065, 8.434, 9.925], [5.816, 5.2, 11.684], [9.304, 1.963, 7.625], [6.744, 1.486, 11.515], [8.743, 6.346, 7.81], [9.842, 10.011, 7.732], [0.148, 4.939, 13.066], [4.4, 3.028, 5.473], [8.308, 8.988, 10.48], [3.531, 5.275, 6.867], [4.766, 3.648, 9.77], [3.68, 4.008, 12.143], [7.236, 1.981, 5.721], [2.794, 10.474, 6.385], [9.833, 9.723, 6.132], [7.792, 6.409, 5.282], [9.749, 1.063, 11.629], [8.292, 1.688, 11.96], [3.943, 6.858, 6.493], [9.889, 1.09, 10.025], [7.516, 4.09, 8.905], [10.019, 7.347, 11.924], [2.828, 7.73, 5.68], [3.059, 2.506, 7.508], [2.815, 0.906, 7.738], [6.412, 10.414, 11.753], [2.124, 5.676, 19.565], [8.984, 0.108, 20.042], [7.938, 5.34, 18.554], [6.321, 9.471, 15.982], [0.484, 5.656, 23.287], [3.636, 6.99, 17.574], [9.328, 4.576, 17.379], [0.598, 1.994, 19.605], [2.235, 8.321, 22.182], [7.483, 5.657, 23.287], [2.324, 2.808, 20.115], [5.718, 5.087, 16.648], [7.484, 6.909, 21.704], [5.762, 0.343, 19.419], [9.233, 8.32, 22.185], [5.512, 5.563, 19.443], [7.482, 4.185, 21.899], [5.73, 3.07, 22.189], [0.482, 9.436, 21.9], [9.232, 4.509, 23.714], [7.485, 0.405, 23.293], [7.481, 1.659, 21.712], [2.622, 4.326, 16.279], [0.483, 0.404, 23.294], [5.738, 9.758, 23.715], [2.233, 4.507, 23.717], [8.886, 1.29, 16.538], [2.155, 0.486, 19.185], [7.486, 9.438, 21.896], [5.53, 8.005, 20.111], [6.034, 4.01, 18.283], [6.681, 6.964, 14.754], [5.728, 1.701, 23.666], [10.443, 6.309, 17.61], [2.231, 6.949, 23.655], [0.739, 7.038, 19.538], [5.733, 6.952, 23.657], [3.982, 5.657, 23.285], [3.341, 0.248, 15.627], [3.98, 4.184, 21.897], [9.231, 9.756, 23.718], [9.235, 1.699, 23.666], [0.422, 7.848, 16.227], [9.185, 7.786, 19.927], [7.161, 6.94, 19.598], [2.23, 1.697, 23.668], [9.046, 9.412, 18.53], [5.73, 4.511, 23.711], [4.012, 1.456, 19.374], [2.737, 1.816, 14.253], [0.523, 8.762, 18.19], [2.231, 3.067, 22.192], [0.483, 6.908, 21.702], [3.983, 6.91, 21.702], [2.236, 9.755, 23.712], [8.338, 4.638, 15.534], [9.236, 6.95, 23.659], [4.479, 2.806, 18.038], [8.401, 1.571, 14.703], [0.483, 1.657, 21.71], [10.36, 0.8, 17.933], [2.31, 8.164, 20.075], [9.231, 3.069, 22.191], [3.816, 6.748, 19.573], [3.98, 1.658, 21.71], [5.736, 8.321, 22.183], [4.412, 0.018, 17.299], [3.985, 0.404, 23.293], [3.988, 9.437, 21.899], [9.241, 2.791, 20.099], [7.567, 1.53, 19.639], [0.483, 4.184, 21.9], [9.371, 7.424, 15.136], [2.111, 1.464, 16.747], [3.582, 5.992, 15.821], [7.233, 8.458, 18.26], [6.061, 9.906, 17.752], [9.34, 3.344, 13.911], [0.238, 1.961, 12.554], [1.498, 3.086, 16.618], [7.909, 2.863, 17.724], [1.418, 10.411, 17.688], [1.786, 6.834, 15.325], [0.44, 3.451, 18.06], [1.827, 9.53, 16.156], [10.365, 3.047, 15.718], [2.428, 0.732, 12.619], [5.999, 2.869, 20.073], [5.626, 4.41, 14.133], [9.249, 9.692, 16.3], [7.745, 8.689, 14.78], [6.696, 5.3, 15.214], [7.612, 0.408, 17.823], [3.626, 9.97, 13.762]]}, "structure_after_r2SCAN": {"cell_angstrom": [10.5, 10.5, 29.0], "elements": "O O O Si O Si O Si O O O Si Si O Si O Si O O Si O O O Si Si O O O Si Si O Si O Si O Si O Si O Si O O Si O Si O O O O Si O O O O O O O O O O Si O Si O Si O O O O O Si O O O O O Hf O Hf Hf Hf Hf O O O O Hf O O Hf O O Hf O O Hf O O Hf O O O Hf O O O O Hf O Hf Hf O O O Hf O Hf O Hf O Hf O O Hf O O O O O O O O O O Hf Hf O Hf O Hf O O Hf O O O Po O Al Po O Al O Al O O O O Po O O O Po Al O O", "tags": "0001011001011100000101101101110001101010100110110100101011000011010100011111211122112121222222122211211121212212221112121112222121121121221221121111111111111111111111", "positions_angstrom": [[5.747, 2.725, 7.626], [1.735, 3.892, 5.658], [0.318, 4.396, 7.804], [6.155, 3.128, 9.104], [6.294, 5.914, 7.486], [5.166, 4.048, 12.618], [2.066, 3.974, 9.863], [0.259, 4.372, 6.177], [9.318, 0.576, 5.396], [8.205, 5.508, 12.134], [5.131, 6.697, 5.39], [9.744, 8.743, 11.097], [0.871, 4.919, 9.277], [3.198, 1.776, 10.935], [8.843, 1.992, 6.056], [10.344, 5.91, 5.774], [7.461, 5.685, 8.588], [9.013, 8.357, 6.036], [1.593, 8.544, 7.76], [6.725, 9.057, 10.928], [6.5, 4.325, 5.435], [5.692, 8.945, 9.703], [9.927, 10.019, 12.105], [5.953, 2.95, 6.037], [1.627, 8.001, 9.259], [6.604, 7.801, 11.973], [3.918, 0.04, 8.623], [10.184, 5.075, 10.394], [9.826, 5.712, 11.878], [4.266, 8.969, 8.959], [9.634, 3.344, 5.566], [9.035, 6.769, 6.238], [1.346, 0.962, 8.428], [3.372, 3.365, 10.625], [5.827, 2.571, 12.298], [6.416, 5.857, 5.857], [0.439, 8.765, 10.026], [2.049, 9.017, 6.277], [6.617, 1.811, 9.907], [10.226, 0.905, 8.459], [7.199, 6.498, 9.923], [4.352, 7.884, 7.729], [3.193, 3.701, 6.386], [1.494, 6.409, 9.166], [6.922, 6.268, 11.5], [0.735, 9.336, 5.42], [3.056, 8.427, 9.92], [5.718, 5.268, 11.693], [9.304, 1.963, 7.625], [6.706, 1.502, 11.489], [8.743, 6.346, 7.81], [9.842, 10.011, 7.732], [0.032, 4.94, 13.074], [4.4, 3.028, 5.473], [8.28, 9.022, 10.43], [3.531, 5.275, 6.867], [4.754, 3.662, 9.76], [3.618, 4.016, 12.11], [7.236, 1.981, 5.721], [2.794, 10.474, 6.385], [9.833, 9.723, 6.132], [7.792, 6.409, 5.282], [9.712, 1.086, 11.634], [8.249, 1.718, 11.921], [3.943, 6.858, 6.493], [9.893, 1.09, 10.026], [7.516, 4.09, 8.905], [9.93, 7.342, 11.862], [2.828, 7.73, 5.68], [3.059, 2.506, 7.508], [2.815, 0.906, 7.738], [6.38, 10.43, 11.737], [1.875, 5.703, 19.477], [8.788, 0.148, 19.988], [7.702, 5.366, 18.5], [6.004, 9.501, 15.99], [0.235, 5.66, 23.241], [3.425, 7.061, 17.514], [9.105, 4.592, 17.364], [0.342, 1.986, 19.579], [1.986, 8.325, 22.136], [7.234, 5.661, 23.241], [2.075, 2.801, 20.051], [5.463, 5.112, 16.603], [7.236, 6.913, 21.657], [5.529, 0.362, 19.419], [8.984, 8.324, 22.139], [5.261, 5.579, 19.377], [7.233, 4.189, 21.853], [5.481, 3.073, 22.143], [0.234, 9.44, 21.853], [8.983, 4.513, 23.668], [7.236, 0.409, 23.247], [7.232, 1.662, 21.665], [2.372, 4.416, 16.283], [0.234, 0.408, 23.247], [5.489, 9.762, 23.668], [1.984, 4.511, 23.67], [8.641, 1.315, 16.513], [1.891, 0.483, 19.146], [7.237, 9.442, 21.85], [5.28, 8.018, 20.044], [5.784, 4.016, 18.237], [6.419, 6.995, 14.746], [5.479, 1.705, 23.619], [10.189, 6.342, 17.528], [1.982, 6.953, 23.608], [0.499, 7.062, 19.501], [5.484, 6.956, 23.611], [3.733, 5.661, 23.239], [3.152, 0.28, 15.652], [3.731, 4.188, 21.851], [8.982, 9.76, 23.671], [8.986, 1.703, 23.619], [0.163, 7.87, 16.153], [8.94, 7.803, 19.876], [6.915, 6.949, 19.563], [1.982, 1.701, 23.622], [8.805, 9.427, 18.499], [5.482, 4.515, 23.665], [3.755, 1.458, 19.327], [2.645, 1.898, 14.226], [0.278, 8.789, 18.116], [1.982, 3.07, 22.146], [0.234, 6.912, 21.656], [3.734, 6.913, 21.655], [1.987, 9.759, 23.666], [8.157, 4.686, 15.48], [8.987, 6.954, 23.613], [4.243, 2.803, 17.978], [8.207, 1.639, 14.656], [0.234, 1.661, 21.664], [10.125, 0.826, 17.855], [2.058, 8.179, 20.011], [8.982, 3.073, 22.144], [3.573, 6.768, 19.533], [3.731, 1.662, 21.664], [5.487, 8.325, 22.136], [4.132, 0.036, 17.376], [3.736, 0.408, 23.246], [3.739, 9.441, 21.852], [8.985, 2.823, 20.039], [7.324, 1.553, 19.619], [0.234, 4.188, 21.854], [9.124, 7.492, 15.019], [1.898, 1.503, 16.713], [3.344, 6.048, 15.796], [6.999, 8.472, 18.223], [5.806, 9.914, 17.781], [9.179, 3.392, 13.928], [0.164, 1.98, 12.576], [1.301, 3.136, 16.64], [7.67, 2.888, 17.638], [1.178, 10.421, 17.644], [1.567, 6.909, 15.251], [0.204, 3.477, 18.045], [1.597, 9.582, 16.093], [10.197, 3.081, 15.694], [2.359, 0.787, 12.635], [5.77, 2.903, 20.015], [5.529, 4.383, 14.112], [8.96, 9.717, 16.255], [7.443, 8.729, 14.796], [6.497, 5.335, 15.221], [7.363, 0.431, 17.798], [3.528, 10.03, 13.764]]}, "run_times": ["melt and quench of 2 cells with the learned potential PET-MAD, 64 runs (166 atoms): 2,505 to 5,119 s each on 4 vCPUs (AMD EPYC, Intel Xeon).", "r²SCAN relaxation, 127 runs (166 atoms): 404 to 3,787 s each on 16 vCPUs (AMD EPYC, Intel Xeon).", "HSE06 single point, 4 runs (166 atoms): 652 to 1,815 s each on 16 vCPUs (AMD EPYC, Intel Xeon)."]}